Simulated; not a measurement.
{"material": "Pm-3m TiRu(100) on Fm-3m NdS(100)", "family": "joints between two conductors", "design": {"substrate": "NdS", "film": "TiRu", "fit": 1}, "method": "One abrupt interface between two stoichiometric slabs in vacuum, at 0 K, with the film strained to the substrate. Indices are on the axes of each space group's standard setting. Each crystal was relaxed beforehand in r²SCAN+rVV10 in VASP. The learned potential PET-MAD ranked its faces and endings, and with D3 chose the arrangement, and but for magnetic metals and some other magnets set the film's thinning and inner displacements and each slab's far face, which DFT holds as they are. r²SCAN+rVV10 in our DFT code (PAW, 480 eV, dipole correction) relaxed up to 6 Å on each side of the interface, and the same atoms of each slab alone, for up to three pairs of endings. The values are those of the pair with the highest work of separation less the cost of its two cuts, which is the potential's less what the bare slabs gain in DFT.", "check_against_measurements": {"summary": "The works were compared with published values for 30 pairs. The 6 pairs of solid elements, whose values rest on estimated surface energies, were 0.27 J/m² off (root mean square), but the 24 of a metal on a carbide, nitride or boride, mostly measured as liquid drops and then raised by 28% (the median by which the solid metals' calculated surface energies exceed their liquids' measured surface tensions), were 1.3 J/m² too high on average, and their differences hardly beat predicting none (1.15 against 1.26 J/m²). The work functions of 41 faces, nearly all of elements, were 0.31 eV off, and 0.11 eV too low on average. Works between other compounds, and the distance, are unchecked. About a fifth of the library was added after this comparison: most of its magnets, ordered alloys and semimetals, every crystal of over 24 atoms, and those with Pr, Nd or a noble gas.", "properties": {"work of separation": {"bar": "missed, with an error in a change of 1.18 J/m², against a bar of 0.45 and 1.44 for predicting no change", "least_change_taken_as_resolved": "1.45 J/m²"}, "contact potential": {"bar": "missed, with an error in a change of 0.41 eV, against a bar of 0.30 and 0.82 for predicting no change", "least_change_taken_as_resolved": "0.45 eV"}}}, "warnings": ["The 4f electrons of Nd are held in the core, as for a trivalent atom, by pslibrary's PAW files with an added f projector that was set by agreement with VASP.", "Nothing tests how far the two crystals would react in time, or whether this interface could be grown. Other faces, endings or oxygen contents can give very different values."], "substrate": {"formula": "NdS", "space_group": "Fm-3m", "lattice_lengths_A": [5.735, 5.735, 5.735], "face": "(100)", "cells_in_the_ending": 1, "outer_planes_before_relaxing": "NdS, NdS at 2.9 Å", "on_the_relaxed_bare_face": "each element's outermost atom lies at a depth of 0.0 Å for S and 0.3 Å for Nd", "bare_work_function_eV": 2.28}, "film": {"formula": "TiRu", "space_group": "Pm-3m", "lattice_lengths_A": [3.064, 3.064, 3.064], "face": "(100)", "cells_in_the_ending": 1, "outer_planes_before_relaxing": "Ru, Ti at 1.5 Å", "on_the_relaxed_bare_face": "each element's outermost atom lies at a depth of 0.0 Å for Ru and 1.3 Å for Ti", "note": "The lattice lengths are the unstrained crystal's, and the bare levels the strained film's.", "bare_work_function_eV": 3.93}, "fit": "9 cells of TiRu(100) on 5 of NdS(100), with [001] along [01-3], in 82.2 Å² and 122 atoms; the film is strained by −1.3% and −1.3% in the plane and +0.6% along its normal", "values": {"work_of_separation_J_per_m2": 2.35, "shortest_distance_across_A": 2.4, "contact_potential_eV": 1.65}, "standard_errors": {}, "definitions": {"work_of_separation_J_per_m2": "The energy to part the interface into two relaxed slabs, with the film still strained.", "shortest_distance_across_A": "The shortest distance between an atom of the substrate and one of the film.", "contact_potential_eV": "The film's work function less the substrate's, on the bare faces that join."}, "search": ["the learned potential PET-MAD, with D3's dispersion, relaxed 32 placings of 2 pairs of endings, and has a work of separation of 2.70 J/m² for this one", "NdS ends, before relaxing and in one cell of its face, in NdS, NdS at 2.9 Å", "TiRu ends, before relaxing and in one cell of its face, in Ru, Ti at 1.5 Å", "the potential has no spin, and was given La in place of Nd"], "other_endings": ["in the same DFT with TiRu ending in Ti, Ru at 1.5 Å, which ranks 0.85 J/m² behind: contact potential +1.87 eV and work of separation 1.52 J/m², with a bare work function of 4.14 eV for TiRu and Ti–S nearest across (its joined cell's furthest atom, of S, moved 0.82 Å)"], "bonding": "shortest distance across 2.40 Å (Ru–S, the film's atom first); contacts within 1.17 times their covalent radii and 0.7 Å of both atoms' shortest: Ru–S 8.5 per nm² at 2.40–2.65 Å, Ru–Nd 9.7 per nm² at 2.62–3.05 Å, Ti–Nd 1.2 per nm² at 3.58 Å", "structure": {"cell_A": [[4.056, 8.111, 0.0], [-8.111, 4.056, 0.0], [0.0, 0.0, 38.4]], "symbols": "Nd S Nd S Nd S Nd S Nd S Nd S Nd S Nd S Nd S Nd S Nd S Nd S Nd S Nd S Nd S Nd S Nd S Nd S Nd S Nd S Nd S Nd S Nd S Nd S Nd S Ti Ru Ti Ru Ti Ru Ti Ru Ti Ru Ti Ru Ti Ru Ti Ru Ti Ru Ti Ru Ti Ru Ti Ru Ti Ru Ti Ru Ti Ru Ti Ru Ti Ru Ti Ru Ti Ru Ti Ru Ti Ru Ti Ru Ti Ru Ti Ru Ti Ru Ti Ru Ti Ru Ti Ru Ti Ru Ti Ru Ti Ru Ti Ru Ti Ru Ti Ru Ti Ru Ti Ru", "substrate_atoms": 50, "positions_from_the_learned_potential_A": [[-4.06, 4.06, 7.03], [-2.03, 6.09, 6.77], [-2.03, 6.09, 9.84], [-4.06, 4.06, 9.86], [-4.06, 4.06, 12.8], [-2.03, 6.08, 12.8], [-2.03, 6.08, 15.72], [-4.07, 8.11, 15.79], [-4.08, 4.06, 18.82], [-2.05, 6.06, 18.57], [-4.06, 8.12, 7.03], [-2.03, 10.15, 6.77], [-2.03, 10.14, 9.84], [-4.06, 8.12, 9.86], [-4.06, 8.11, 12.8], [-2.03, 10.14, 12.8], [-2.03, 10.13, 15.77], [-8.1, 4.06, 15.78], [-3.99, 8.1, 18.83], [-2.03, 10.1, 18.68], [-0.0, 0.01, 7.03], [-6.08, 6.09, 6.77], [-6.08, 6.09, 9.84], [-0.0, 0.01, 9.86], [0.0, 0.0, 12.8], [-6.08, 6.08, 12.8], [-6.09, 6.09, 15.8], [0.01, 4.06, 15.8], [4.0, 8.11, 18.8], [-6.09, 6.08, 18.87], [-0.0, 4.06, 7.03], [2.03, 6.09, 6.77], [2.03, 6.09, 9.84], [-0.0, 4.06, 9.86], [-0.0, 4.06, 12.8], [2.03, 6.08, 12.8], [2.04, 6.09, 15.81], [0.01, 8.1, 15.76], [0.03, 4.04, 18.84], [2.07, 6.12, 18.84], [-0.0, 8.12, 7.03], [-2.03, 2.04, 6.77], [-2.03, 2.03, 9.84], [-0.0, 8.12, 9.86], [-0.0, 8.11, 12.8], [-2.03, 2.03, 12.8], [-2.02, 2.03, 15.72], [-4.07, 4.05, 15.78], [-0.02, 8.11, 18.77], [-2.02, 2.04, 18.55], [0.55, 2.74, 31.63], [-5.54, 7.46, 30.17], [0.55, 2.73, 28.59], [-5.54, 7.46, 27.07], [0.55, 2.73, 25.51], [-5.53, 7.47, 24.03], [0.52, 2.7, 22.42], [-5.59, 7.38, 21.04], [1.9, 5.44, 31.63], [-4.18, 10.17, 30.17], [1.9, 5.44, 28.59], [-4.18, 10.17, 27.07], [1.9, 5.44, 25.52], [-4.18, 10.17, 24.02], [1.92, 5.41, 22.45], [-4.26, 10.14, 21.02], [3.26, 8.15, 31.63], [-6.89, 4.76, 30.17], [3.25, 8.14, 28.59], [-6.89, 4.76, 27.07], [3.25, 8.14, 25.5], [-6.89, 4.75, 24.03], [3.25, 8.15, 22.37], [-6.8, 4.83, 21.04], [-4.86, 5.44, 31.63], [-2.83, 6.11, 30.17], [-4.86, 5.44, 28.59], [-2.83, 6.11, 27.07], [-4.86, 5.44, 25.51], [-2.83, 6.12, 24.01], [-4.83, 5.46, 22.42], [-2.73, 6.12, 20.98], [-3.5, 8.15, 31.63], [-1.48, 8.81, 30.17], [-3.51, 8.14, 28.59], [-1.48, 8.82, 27.07], [-3.51, 8.14, 25.5], [-1.48, 8.82, 24.01], [-3.51, 8.14, 22.36], [-1.55, 8.97, 20.98], [-2.15, 10.85, 31.63], [-4.18, 3.41, 30.17], [-2.16, 10.85, 28.59], [-4.18, 3.41, 27.07], [-2.16, 10.84, 25.51], [-4.18, 3.41, 24.04], [-2.19, 10.85, 22.4], [-4.16, 3.41, 21.15], [-2.15, 4.09, 31.63], [-0.13, 4.76, 30.17], [-2.16, 4.09, 28.59], [-0.13, 4.76, 27.07], [-2.16, 4.08, 25.51], [-0.13, 4.76, 24.05], [-2.15, 4.08, 22.44], [-0.14, 4.75, 21.15], [-0.8, 6.8, 31.63], [1.22, 7.46, 30.17], [-0.8, 6.79, 28.59], [1.22, 7.46, 27.07], [-0.81, 6.79, 25.5], [1.22, 7.47, 24.02], [-0.83, 6.83, 22.38], [1.29, 7.33, 21.03], [0.55, 9.5, 31.63], [-1.48, 2.05, 30.17], [0.55, 9.49, 28.59], [-1.48, 2.06, 27.07], [0.55, 9.49, 25.5], [-1.48, 2.05, 24.01], [0.57, 9.45, 22.38], [-1.54, 2.04, 20.99]], "relaxed_positions_A": [[-4.06, 4.06, 7.03], [-2.03, 6.09, 6.77], [-2.03, 6.09, 9.84], [-4.06, 4.06, 9.86], [-4.06, 4.06, 12.8], [-2.03, 6.08, 12.8], [-2.01, 6.08, 15.71], [-4.04, 8.11, 15.68], [-4.03, 4.14, 18.52], [-1.97, 6.04, 18.52], [-4.06, 8.12, 7.03], [-2.03, 10.15, 6.77], [-2.03, 10.14, 9.84], [-4.06, 8.12, 9.86], [-4.06, 8.11, 12.8], [-2.03, 10.14, 12.8], [-2.01, 10.14, 15.74], [-8.09, 4.05, 15.65], [-3.94, 8.11, 18.61], [-1.94, 10.12, 18.61], [-0.0, 0.01, 7.03], [-6.08, 6.09, 6.77], [-6.08, 6.09, 9.84], [-0.0, 0.01, 9.86], [0.0, 0.0, 12.8], [-6.08, 6.08, 12.8], [-6.07, 6.08, 15.75], [0.02, 4.06, 15.64], [4.0, 8.11, 18.55], [-6.06, 6.07, 18.7], [-0.0, 4.06, 7.03], [2.03, 6.09, 6.77], [2.03, 6.09, 9.84], [-0.0, 4.06, 9.86], [0.0, 4.06, 12.8], [2.03, 6.08, 12.8], [2.05, 6.08, 15.77], [0.02, 8.11, 15.63], [0.09, 3.97, 18.52], [2.09, 6.11, 18.75], [-0.0, 8.12, 7.03], [-2.03, 2.04, 6.77], [-2.03, 2.03, 9.84], [-0.0, 8.12, 9.86], [0.0, 8.11, 12.8], [-2.03, 2.03, 12.8], [-1.99, 2.02, 15.67], [-4.04, 4.05, 15.64], [0.02, 8.12, 18.51], [-2.01, 2.06, 18.43], [0.47, 2.74, 31.45], [-5.62, 7.46, 30.0], [0.47, 2.73, 28.41], [-5.62, 7.46, 26.89], [0.47, 2.73, 25.34], [-5.61, 7.46, 23.84], [0.44, 2.73, 22.24], [-5.68, 7.38, 20.84], [1.82, 5.44, 31.45], [-4.26, 10.16, 30.0], [1.82, 5.44, 28.41], [-4.26, 10.17, 26.89], [1.82, 5.43, 25.35], [-4.26, 10.16, 23.83], [1.82, 5.4, 22.28], [-4.37, 10.15, 20.82], [3.17, 8.15, 31.45], [-6.97, 4.76, 30.0], [3.17, 8.14, 28.41], [-6.97, 4.76, 26.89], [3.17, 8.14, 25.34], [-6.98, 4.76, 23.84], [3.19, 8.16, 22.2], [-6.87, 4.82, 20.88], [-4.94, 5.44, 31.45], [-2.91, 6.11, 30.0], [-4.94, 5.44, 28.41], [-2.91, 6.11, 26.89], [-4.94, 5.44, 25.35], [-2.91, 6.12, 23.83], [-4.91, 5.44, 22.25], [-2.84, 6.1, 20.8], [-3.58, 8.15, 31.45], [-1.56, 8.81, 30.0], [-3.59, 8.14, 28.41], [-1.56, 8.81, 26.89], [-3.59, 8.14, 25.33], [-1.57, 8.81, 23.83], [-3.6, 8.13, 22.18], [-1.63, 8.94, 20.8], [-2.23, 10.85, 31.45], [-4.26, 3.4, 30.0], [-2.24, 10.84, 28.41], [-4.26, 3.41, 26.89], [-2.24, 10.84, 25.34], [-4.26, 3.41, 23.87], [-2.28, 10.84, 22.26], [-4.28, 3.32, 20.99], [-2.23, 4.09, 31.45], [-0.21, 4.76, 30.0], [-2.24, 4.08, 28.41], [-0.21, 4.76, 26.89], [-2.24, 4.08, 25.35], [-0.21, 4.75, 23.87], [-2.24, 4.07, 22.26], [-0.25, 4.85, 20.99], [-0.88, 6.79, 31.45], [1.14, 7.46, 30.0], [-0.89, 6.79, 28.41], [1.14, 7.46, 26.89], [-0.88, 6.79, 25.34], [1.14, 7.47, 23.84], [-0.91, 6.83, 22.25], [1.22, 7.36, 20.88], [0.47, 9.5, 31.45], [-1.56, 2.05, 30.0], [0.47, 9.49, 28.41], [-1.56, 2.06, 26.89], [0.47, 9.49, 25.34], [-1.56, 2.05, 23.83], [0.49, 9.46, 22.24], [-1.6, 2.06, 20.79]], "largest_force_eV_per_A": 0.05}, "run_times": ["structure search with the learned potential PET-MAD and D3 (122 atoms): 177 s on 16 vCPUs (AMD EPYC).", "r²SCAN+rVV10 relaxation of a slab in our DFT code, 5 runs (50 to 122 atoms): 41 to 875 s each on 16 vCPUs (AMD EPYC, Intel Xeon).", "r²SCAN+rVV10 single point of a slab in our DFT code, 5 runs (50 to 122 atoms): 23 to 618 s each on 16 vCPUs (AMD EPYC)."]}